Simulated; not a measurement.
{"material": "amorphous SiO₂/largely crystalline HfO₂ with an oxide layer of 75% Ta and 25% Mg", "family": "dipole layers between amorphous silica and largely crystalline hafnia", "design": {"dopant": "Mg", "codopant": "Ta", "share": 75}, "added_cations_1e14_per_cm2": {"Mg": 1.81, "Ta": 5.44}, "method": "Learned potentials made this structure. NEP89 quenched the two films, and PET-MAD relaxed them, and then, with every mass set to 25 u, melted the middle of the stack at 5000 K, held it at 3200 K for 4.5 ps, cooled it to 1400 K in 9 ps and then to 100 K, and relaxed it. r²SCAN at 500 eV (PAW, Γ point, dipole correction) then relaxed it for up to 12 steps, towards 0.12 eV/Å. Atoms tagged 0 stayed where the potentials put them, and those tagged 2 moved as one body. The undoped stacks' and crystalline oxides' values were calculated beforehand in the DFT code, with the same PAW files. A threshold shift is the vacuum step of a blank, which is the same stack with a layer of HfO₂, less this stack's.", "check_against_measurements": "This method missed its check: for six elements, differences between mean shifts were 0.32 V off, where 0.25 was allowed and predicting no change gives 0.44. That supports a large change's direction, and not its size. The other quantities are unchecked.", "limits": "There is no silicon channel, gate metal or fixed charge, and the layer was put at the interface by hand. The potentials have no explicit long-range electrostatics. PET-MAD's energies favour large dipoles more than r²SCAN's do, so it probably exaggerates differences between layers. The slab's free faces can set its gap. The melt's height is fixed by an assumed volume for each oxide, which the added thickness mostly repeats.", "note": "This is one small glass. Its step scatters from glass to glass by 0.6 to 1.2 V, depending on the layer, so only the mean of many is a prediction. A state's shares are as the DFT code divides it among the atoms, and another division would give other shares.", "zero_of_the_shifts": "The blank only adds HfO₂ to HfO₂, which should shift nothing, yet its vacuum step lies 0.26 ± 0.05 V from that of the stack with no layer, for an unknown cause. So the zero of these shifts is unsure by about that much, and those from the blank were mostly more negative than the measured ones. This layer's mean shift is negative from the blank and positive from the stack with no layer, so the calculation doesn't show which way it moves a threshold.", "threshold_shift_of_all_cells_V": {"mean": -0.148, "standard_error": 0.067, "cells": 127, "mean_from_the_stack_with_no_layer": 0.116}, "r2SCAN": {"vacuum_step_hafnia_less_silica_eV": -0.915, "slab_gap_eV": 3.963, "highest_filled_state_shares": {"O": 0.95, "Si": 0.0, "Hf": 0.04, "Mg": 0.0, "Ta": 0.0}, "lowest_empty_state_shares": {"O": 0.36, "Si": 0.0, "Hf": 0.04, "Mg": 0.0, "Ta": 0.59}, "threshold_shift_V": -0.707, "largest_force_left_eV_per_angstrom": 0.059, "dopants": {"Mg": {"effective_coordination_number": 4.8, "oxygen_bond_angstrom": 2.02, "share_of_its_oxygens_on_Si": 0.33, "share_of_its_oxygens_on_Hf": 0.56}, "Ta": {"effective_coordination_number": 4.37, "oxygen_bond_angstrom": 1.886, "share_of_its_oxygens_on_Si": 0.3, "share_of_its_oxygens_on_Hf": 0.39}}, "Si_O_Si_bridges": 43, "oxygens_on_one_Si": 11, "O_O_bonds": 0}, "structure_from_the_learned_potentials": {"cell_angstrom": [10.5, 10.5, 29.0], "elements": "O Si O Si O O O Si Si Si Si O O O O O O O Si O O O O O O O O Si Si O O O Si Si Si Si O O O O O Si O Si Si O O Si O O O Si Si Si O O Si O O O O O O O O O O Si Si O O Si O O O O Hf O Hf O Hf O O O O O O O Hf O O O O Hf O Hf Hf Hf Hf Hf O O O O O O O O Hf Hf O O O O O O O O Hf Hf O O Hf O Hf O O Hf O Hf O Hf O O Hf O Hf O Hf Hf O Hf O O O Mg O O O O O O Ta O Ta Ta O O O O O Ta O O Ta Mg O Ta O", "tags": "1110001101110111100011001101110100101100111100011110000000010000010000011221121111111212211212212211222212111121112221121222222221121121221211221111111111111111111111111", "positions_angstrom": [[9.764, 3.822, 14.918], [4.54, 4.732, 12.5], [6.238, 2.667, 9.563], [8.991, 2.382, 6.321], [5.299, 9.043, 7.22], [9.316, 6.219, 5.235], [0.713, 0.765, 13.269], [7.781, 0.836, 11.592], [4.609, 7.704, 7.803], [1.716, 4.254, 11.256], [5.336, 2.244, 10.863], [1.87, 0.542, 10.693], [9.418, 9.768, 7.583], [8.172, 1.901, 12.773], [6.933, 5.671, 9.672], [3.208, 1.154, 12.971], [4.326, 5.127, 9.5], [3.86, 3.095, 8.108], [1.38, 1.75, 6.68], [6.755, 5.609, 5.228], [5.327, 7.737, 14.636], [4.917, 7.568, 9.421], [10.026, 8.776, 5.234], [5.055, 3.831, 5.969], [5.336, 3.363, 12.032], [8.381, 1.319, 10.147], [8.08, 2.36, 7.675], [5.438, 6.141, 10.094], [9.644, 5.709, 11.343], [9.039, 7.169, 11.656], [10.437, 7.407, 7.433], [6.136, 0.92, 11.459], [5.292, 5.45, 5.901], [2.692, 6.386, 6.252], [2.797, 1.095, 9.436], [8.342, 5.941, 8.861], [5.311, 5.982, 11.723], [9.555, 5.411, 9.748], [0.071, 2.704, 6.594], [8.96, 0.892, 5.617], [1.897, 4.156, 9.643], [1.768, 1.297, 12.165], [0.68, 5.422, 11.693], [9.582, 8.706, 11.502], [9.948, 10.167, 6.084], [8.339, 5.241, 7.42], [8.464, 3.611, 5.402], [7.363, 1.668, 8.927], [8.408, 9.839, 11.816], [0.135, 8.86, 12.72], [3.797, 2.027, 10.392], [4.161, 2.634, 6.586], [5.199, 0.071, 7.735], [8.218, 5.172, 5.801], [0.951, 0.298, 6.082], [2.693, 2.35, 5.915], [10.4, 7.28, 5.802], [2.547, 5.174, 7.345], [3.906, 0.121, 8.714], [10.139, 8.784, 9.941], [8.208, 7.57, 8.702], [5.4, 6.366, 7.268], [3.919, 6.022, 5.218], [6.625, 0.3, 8.443], [1.715, 1.569, 8.244], [8.789, 4.623, 12.173], [4.995, 1.237, 6.609], [9.597, 8.398, 8.432], [3.162, 4.442, 8.673], [3.12, 7.67, 7.146], [1.366, 6.71, 5.4], [0.214, 4.428, 16.191], [7.034, 4.539, 14.308], [1.873, 9.688, 23.778], [1.874, 6.19, 23.782], [0.938, 9.66, 15.796], [3.955, 4.464, 19.622], [1.872, 2.688, 23.778], [6.79, 9.698, 18.615], [8.457, 8.17, 17.881], [4.028, 1.002, 19.623], [2.892, 9.712, 19.817], [1.279, 3.088, 16.204], [5.397, 6.18, 20.132], [4.03, 6.476, 16.467], [4.278, 4.44, 21.769], [8.18, 2.554, 19.761], [9.528, 4.446, 21.767], [3.024, 7.939, 23.354], [5.435, 9.687, 20.155], [0.277, 9.66, 20.005], [9.532, 7.938, 21.769], [2.96, 6.377, 19.488], [3.02, 0.939, 23.351], [6.799, 0.941, 21.965], [2.235, 6.472, 17.537], [0.438, 9.688, 22.249], [5.689, 6.19, 22.253], [4.071, 8.054, 19.683], [9.668, 7.841, 19.63], [9.525, 0.945, 21.766], [1.553, 4.44, 21.964], [9.564, 9.692, 23.717], [9.562, 2.693, 23.718], [8.26, 9.663, 19.936], [9.566, 6.19, 23.724], [5.398, 4.404, 18.186], [0.142, 6.098, 20.137], [1.524, 9.783, 18.202], [9.367, 4.455, 19.613], [6.803, 4.442, 21.963], [2.718, 4.431, 17.946], [0.2, 2.737, 20.032], [0.228, 0.923, 18.116], [4.274, 0.94, 21.768], [7.125, 6.19, 23.781], [4.315, 9.691, 23.726], [5.574, 0.903, 18.278], [6.687, 2.744, 18.41], [8.27, 0.941, 23.35], [3.929, 2.373, 15.58], [4.315, 6.188, 23.722], [8.274, 7.939, 23.352], [1.558, 7.94, 21.962], [3.021, 4.438, 23.352], [7.122, 2.692, 23.779], [6.805, 7.939, 21.964], [5.685, 2.691, 22.252], [7.124, 9.689, 23.779], [9.391, 0.9, 19.62], [5.609, 7.967, 18.237], [5.686, 9.689, 22.253], [10.463, 4.213, 17.866], [8.057, 0.684, 17.836], [0.435, 2.69, 22.249], [1.453, 5.522, 15.89], [8.272, 4.441, 23.352], [1.549, 0.939, 21.962], [1.482, 2.648, 18.23], [0.437, 6.191, 22.253], [2.892, 2.72, 19.822], [6.639, 6.028, 18.512], [4.28, 7.946, 21.771], [4.312, 2.69, 23.721], [4.295, 4.803, 14.082], [5.632, 5.784, 15.019], [9.005, 0.646, 15.043], [5.405, 2.723, 20.1], [7.867, 4.446, 18.201], [9.585, 5.884, 16.238], [8.184, 6.34, 19.754], [3.842, 9.876, 15.551], [4.204, 0.938, 14.577], [6.068, 0.779, 14.473], [4.793, 8.319, 16.234], [8.534, 7.336, 16.204], [3.133, 8.427, 17.657], [1.28, 2.823, 11.871], [6.515, 9.512, 16.466], [0.667, 7.823, 18.119], [6.846, 6.526, 16.421], [8.402, 3.606, 13.669], [2.74, 0.977, 17.994], [7.011, 2.489, 16.334], [7.384, 0.743, 15.936], [2.99, 4.131, 15.628], [9.004, 8.491, 14.836], [10.372, 9.914, 14.373], [3.069, 4.722, 11.897]]}, "structure_after_r2SCAN": {"cell_angstrom": [10.5, 10.5, 29.0], "elements": "O Si O Si O O O Si Si Si Si O O O O O O O Si O O O O O O O O Si Si O O O Si Si Si Si O O O O O Si O Si Si O O Si O O O Si Si Si O O Si O O O O O O O O O O Si Si O O Si O O O O Hf O Hf O Hf O O O O O O O Hf O O O O Hf O Hf Hf Hf Hf Hf O O O O O O O O Hf Hf O O O O O O O O Hf Hf O O Hf O Hf O O Hf O Hf O Hf O O Hf O Hf O Hf Hf O Hf O O O Mg O O O O O O Ta O Ta Ta O O O O O Ta O O Ta Mg O Ta O", "tags": "1110001101110111100011001101110100101100111100011110000000010000010000011221121111111212211212212211222212111121112221121222222221121121221211221111111111111111111111111", "positions_angstrom": [[9.999, 3.746, 14.744], [4.622, 4.708, 12.44], [6.282, 2.66, 9.541], [8.991, 2.382, 6.321], [5.299, 9.043, 7.22], [9.316, 6.219, 5.235], [0.954, 0.724, 13.258], [7.844, 0.773, 11.548], [4.609, 7.704, 7.803], [1.774, 4.258, 11.264], [5.386, 2.215, 10.827], [1.919, 0.551, 10.667], [9.418, 9.768, 7.583], [8.284, 1.828, 12.705], [6.941, 5.656, 9.657], [3.41, 1.169, 12.84], [4.334, 5.135, 9.479], [3.86, 3.095, 8.108], [1.38, 1.75, 6.68], [6.755, 5.609, 5.228], [5.531, 7.63, 14.401], [4.926, 7.572, 9.415], [10.026, 8.776, 5.234], [5.055, 3.831, 5.969], [5.408, 3.344, 11.975], [8.43, 1.263, 10.102], [8.08, 2.36, 7.675], [5.452, 6.142, 10.069], [9.705, 5.686, 11.321], [9.112, 7.143, 11.676], [10.437, 7.407, 7.433], [6.192, 0.886, 11.412], [5.292, 5.45, 5.901], [2.692, 6.386, 6.252], [2.819, 1.115, 9.414], [8.342, 5.941, 8.861], [5.361, 5.978, 11.693], [9.583, 5.435, 9.722], [0.071, 2.704, 6.594], [8.96, 0.892, 5.617], [1.914, 4.142, 9.65], [1.931, 1.31, 12.127], [0.745, 5.435, 11.675], [9.665, 8.67, 11.462], [9.948, 10.167, 6.084], [8.339, 5.241, 7.42], [8.464, 3.611, 5.402], [7.392, 1.647, 8.918], [8.482, 9.784, 11.783], [0.349, 8.85, 12.537], [3.842, 2.038, 10.355], [4.161, 2.634, 6.586], [5.199, 0.071, 7.735], [8.218, 5.172, 5.801], [0.951, 0.298, 6.082], [2.693, 2.35, 5.915], [10.4, 7.28, 5.802], [2.547, 5.174, 7.345], [3.906, 0.121, 8.714], [10.192, 8.748, 9.904], [8.208, 7.57, 8.702], [5.4, 6.366, 7.268], [3.919, 6.022, 5.218], [6.625, 0.3, 8.443], [1.715, 1.569, 8.244], [8.891, 4.539, 12.101], [4.995, 1.237, 6.609], [9.597, 8.398, 8.432], [3.162, 4.442, 8.673], [3.12, 7.67, 7.146], [1.366, 6.71, 5.4], [0.519, 4.326, 15.957], [7.188, 4.483, 14.202], [2.215, 9.549, 23.492], [2.216, 6.051, 23.496], [1.222, 9.476, 15.673], [4.291, 4.315, 19.34], [2.213, 2.548, 23.492], [7.126, 9.562, 18.366], [8.834, 8.144, 17.603], [4.351, 0.859, 19.338], [3.217, 9.573, 19.552], [1.555, 2.96, 15.946], [5.732, 6.021, 19.849], [4.395, 6.36, 16.315], [4.62, 4.301, 21.482], [8.507, 2.43, 19.509], [9.869, 4.307, 21.481], [3.366, 7.8, 23.067], [5.758, 9.564, 19.875], [0.597, 9.54, 19.719], [9.873, 7.799, 21.483], [3.3, 6.236, 19.224], [3.362, 0.799, 23.064], [7.14, 0.802, 21.679], [2.562, 6.341, 17.29], [0.78, 9.549, 21.962], [6.03, 6.051, 21.966], [4.389, 7.929, 19.419], [10.007, 7.707, 19.353], [9.866, 0.806, 21.48], [1.895, 4.301, 21.678], [9.906, 9.553, 23.43], [9.904, 2.554, 23.432], [8.574, 9.55, 19.695], [9.908, 6.051, 23.438], [5.712, 4.244, 17.882], [0.468, 5.958, 19.858], [1.825, 9.658, 17.926], [9.684, 4.331, 19.339], [7.144, 4.302, 21.676], [3.046, 4.285, 17.668], [0.532, 2.608, 19.749], [0.527, 0.8, 17.834], [4.616, 0.8, 21.482], [7.467, 6.05, 23.495], [4.657, 9.552, 23.44], [5.882, 0.759, 17.966], [7.029, 2.599, 18.144], [8.611, 0.801, 23.064], [4.273, 2.239, 15.464], [4.657, 6.048, 23.435], [8.616, 7.8, 23.066], [1.9, 7.8, 21.676], [3.362, 4.298, 23.066], [7.464, 2.553, 23.493], [7.147, 7.799, 21.678], [6.026, 2.552, 21.966], [7.466, 9.55, 23.493], [9.708, 0.774, 19.35], [5.94, 7.842, 17.99], [6.028, 9.55, 21.967], [10.782, 4.105, 17.62], [8.339, 0.6, 17.597], [0.777, 2.551, 21.963], [1.767, 5.404, 15.652], [8.614, 4.301, 23.066], [1.891, 0.8, 21.675], [1.79, 2.508, 17.977], [0.779, 6.052, 21.966], [3.222, 2.581, 19.546], [6.932, 5.871, 18.218], [4.622, 7.806, 21.485], [4.654, 2.55, 23.434], [4.449, 4.721, 14.021], [5.817, 5.706, 14.897], [9.306, 0.533, 14.882], [5.742, 2.58, 19.808], [8.18, 4.3, 17.932], [9.919, 5.824, 16.028], [8.513, 6.234, 19.408], [4.103, 9.784, 15.329], [4.475, 0.851, 14.39], [6.333, 0.645, 14.251], [5.087, 8.239, 16.012], [8.844, 7.253, 15.96], [3.45, 8.314, 17.388], [1.378, 2.824, 11.89], [6.823, 9.373, 16.211], [1.016, 7.681, 17.885], [7.159, 6.453, 16.18], [8.543, 3.517, 13.611], [3.044, 0.84, 17.732], [7.356, 2.4, 16.027], [7.654, 0.625, 15.698], [3.276, 3.961, 15.487], [9.25, 8.402, 14.566], [10.656, 9.801, 14.251], [3.136, 4.729, 11.879]]}, "run_times": ["melt and quench of 2 cells with the learned potential PET-MAD, 64 runs (169 atoms): 2,224 to 4,476 s each on 4 vCPUs (AMD EPYC, Intel Xeon).", "r²SCAN relaxation, 128 runs (169 atoms): 119 to 1,225 s each on 16 vCPUs (AMD EPYC, Intel Xeon).", "HSE06 single point, 4 runs (169 atoms): 440 to 830 s each on 16 vCPUs (AMD EPYC, Intel Xeon)."]}